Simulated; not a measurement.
{"formula": "MgAl2Te4", "space_group": "I-4", "property": "refractive index and optical absorption", "method": {"name": "r²SCAN+rVV10 by independent particles, moved to HSE06's gap, without excitons, local fields, phonons or spin–orbit coupling", "program": "dft", "known_error": "In our tests on 54 crystals with direct gaps over 1.2 eV, it missed the refractive index measured below the gap by 3% on average, while Abbe numbers were about a quarter too high, and absorption near the edge was often only half the measured."}, "notes": ["If p, d or f levels of Te form a band edge, spin–orbit coupling mixes them, which can brighten a weak or forbidden transition, though not one that parity forbids.", "The onsets share the error of HSE06's gap. In our tests on 150 semiconductors to which it gave 1 to 4 eV, HSE06 missed the measured gap by 0.3 eV on average, and was up to about 1 eV too narrow in ionic ones.", "The remaining notes are on the crystal's structure and ground state.", "The gap in r²SCAN+rVV10 is typically 20 to 30% too narrow, by our tests.", "With spin–orbit coupling a gap in r²SCAN+rVV10 is usually too narrow, so it needn't be nearer the real one than the gap without."], "caution": "Some of these results are doubtful; see the notes after them.", "structure": {"cell": {"a": 6.194, "c": 11.756}, "sites": [["Mg", "2a", 0, 0, 0], ["Al", "2b", 0, 0, 0.5], ["Al", "2c", 0, 0.5, 0.25], ["Te", "8g", 0.23, 0.2462, 0.6359]], "relaxed_in": "r²SCAN+rVV10", "starting_structure": "a calculated one, made by putting other elements into a structure from the Materials Project or the Crystallography Open Database and relaxing it with the learned potential PET-OMat"}, "values": {"refractive_index_at_long_wavelengths": 2.54, "electronic_permittivity": 6.47, "refractive_index_at_589_nm": 2.74, "refractive_index_at_589_nm_by_polarisation": {"across c": 2.73, "along c": 2.76}, "birefringence_at_long_wavelengths": 0.012, "birefringence_at_589_nm": 0.025, "abbe_number": 10, "onset_of_direct_absorption_at_1_per_μm_eV": 3.25, "onset_above_band_gap_eV": 0.32, "onset_of_direct_absorption_at_10_per_μm_eV": 3.6, "direct_absorption_at_589_nm_per_μm": 0, "efficiency_of_an_ideal_solar_cell_0.5_μm_thick_by_direct_absorption_percent": 2.8}, "ground_state": {"method": "r²SCAN+rVV10", "program": "dft", "energy_above_hull_meV_per_atom": 0, "magnetic_order": "none"}, "notes_on_the_results": {"notes": ["Every transition is moved up by 0.40 eV, which makes the least direct gap 2.98 eV, as in HSE06. The band gap in HSE06 is 2.93 eV, and without phonons nothing is absorbed between the two.", "The transition across r²SCAN+rVV10's least direct gap, at Γ, is forbidden or nearly so: its Kane energy 2|p|²/m is under 0.01 eV. The first transition at that point whose mean Kane energy is 1 eV or more lies 0.25 eV higher.", "The polarisations' onsets lie close together: their spread, from where one reaches 1 per μm to where all do, is 0.02 eV.", "Up to 10 eV, the mean ε₂, smoothed, has a peak of 15 at 5.3 eV.", "Sunlight (AM1.5G) offers 2.3 mA/cm² above the band gap of 2.93 eV, of which a film 500 nm thick on a mirror, with no reflection at its front, absorbs 1.2. With only the radiative loss of a perfect absorber with that gap, a film's efficiency would be 2.8%.", "Spin–orbit coupling, which is left out, narrows the least direct gap by 0.28 eV, and may move the onsets by as much. The Abbe number would be lower, with the edge so near to blue light.", "The remaining notes are on the crystal's structure and ground state.", "Learned potentials relaxed some other structures of this formula and put them higher, and DFT didn't calculate them, so one may still be lower."]}, "run_times": {"this_property": ["HSE06 single point with band energies (7 atoms, 4×4×4 k-mesh, bands at 3 k-points): 46 s on 16 vCPUs (Intel Xeon).", "r²SCAN+rVV10 single point with independent-particle optics, 2 runs (7 atoms, 75 k-points): 31 s (1 k-point for the optics, 17 empty bands) and 2.3 min (40 empty bands) on 4 vCPUs (AMD EPYC).", "Together these used 24 vCPU-minutes."]}}